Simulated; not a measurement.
{"formula": "ScZnGa5", "space_group": "P4/mmm", "property": "Bader charges", "method": {"name": "r²SCAN, with Bader's analysis of the density", "program": "our DFT code", "known_error": "In our tests on over 100 crystals, our DFT code's and VASP's mean charges of an element differed by 0.01 e in the median, and by about 0.3 e at most, in perchlorates, where our DFT code's match a calculation with all the electrons."}, "notes": ["Sites are numbered by element in the order of the structure's list, and are given only where an element's atoms differ by 0.05 e or more.", "A Bader charge is not an oxidation state: in a salt it's usually smaller, and in an alloy it also counts how the atoms share the space.", "Our own script averages the atoms' charges, and gives any maximum of the density on a bond between two like atoms of a non-metal or metalloid to those atoms.", "Electrons between the atoms, as in an electride, count as an atom's unless the density has a maximum there."], "structure": {"cell": {"a": 4.291, "c": 6.682}, "sites": [["Sc", "1a", 0, 0, 0], ["Zn", "1b", 0, 0, 0.5], ["Ga", "1c", 0.5, 0.5, 0], ["Ga", "4i", 0, 0.5, 0.2888]], "relaxed_in": "r²SCAN", "starting_structure": "a calculated one from the Alexandria database"}, "values": {"mean_charges_e": {"Sc": 1.44, "Zn": -0.05, "Ga": -0.28}, "charges_of_unlike_sites_e": {"Ga1": -0.34, "Ga2": -0.26}, "mean_basin_volumes_Å3": {"Sc": 11.6, "Zn": 14.2, "Ga": 19.5}}, "ground_state": {"method": "r²SCAN", "program": "our DFT code", "energy_above_hull_meV_per_atom": 89, "magnetic_order": "none"}, "run_times": {"this_property": ["Our DFT code, r²SCAN single point with Bader charges (7 atoms, 720 k-points): 28 s on 4 vCPUs (Intel Xeon)."]}}